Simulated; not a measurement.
{"formula": "Ba4AsPO", "space_group": "Cmcm", "property": "spin–orbit splittings at the band edges", "method": {"name": "r²SCAN with spin–orbit coupling", "program": "dft", "known_error": "In our tests on 11 semiconductors with no atom heavier than tellurium, r²SCAN's split-off energies were typically 5% under the measured ones (in Carrier and Wei, arXiv:cond-mat/0403409), while its gaps are usually too narrow, and its spin splittings have had only one test against measurement (Sakano et al., arXiv:1205.3005)."}, "notes": ["The bands, and so the gap, were made self-consistent with spin–orbit coupling, with no atom moved.", "The crystal has an inversion, which with time reversal keeps every level twofold, so no band's spins are split.", "Coordinates of k are in the reciprocal axes of the conventional cell."], "caution": "The crystal's structure or ground state is in some doubt; see the notes after the results.", "structure": {"cell": {"a": 7.232, "b": 17.072, "c": 7.236}, "sites": [["Ba", "4c", 0, 0.0708, 0.25], ["Ba", "4c", 0, 0.4232, 0.25], ["Ba", "8d", 0.25, 0.25, 0], ["As", "4c", 0, 0.6135, 0.25], ["P", "4c", 0, 0.8847, 0.25], ["O", "4c", 0, 0.2551, 0.25]], "relaxed_in": "r²SCAN+rVV10", "starting_structure": "a calculated one from the Alexandria database"}, "values": {"r²SCAN_gap_without_the_coupling_eV": 0.96, "r²SCAN_gap_with_the_coupling_eV": 0.91, "valence_top_at": "zone-boundary point k = (0, 1, 0)", "conduction_bottom_at": "zone-boundary point k = (0, 1, 0)", "valence_spin_splitting_meV": 0, "valence_spin_splitting_coefficient_α_eV_Å": 0, "conduction_spin_splitting_meV": 0, "conduction_spin_splitting_coefficient_α_eV_Å": 0}, "ground_state": {"method": "r²SCAN+rVV10", "program": "dft", "energy_above_hull_meV_per_atom": 8, "magnetic_order": "none"}, "notes_on_the_results": {"notes": ["Without the coupling, neither edge is a threefold level that lies clear of the other bands, so no split-off energy is given.", "The remaining notes are on the crystal's structure and ground state.", "At its size, the gap in r²SCAN+rVV10 is typically 20 to 40% too narrow, by our tests, and can be under half the real one."]}, "run_times": {"this_property": ["r²SCAN single point, 2 runs (14 atoms): 14 s (24 k-points) and 21 s (90 k-points) on 4 vCPUs (AMD EPYC).", "r²SCAN single point with band energies (14 atoms, 24 k-points, bands at 48 k-points): 12 s on 16 vCPUs (AMD EPYC).", "r²SCAN single point with band energies (14 atoms, 24 k-points, bands at 4 k-points): 13 s on 4 vCPUs (AMD EPYC).", "r²SCAN+SOC single point with band energies (14 atoms, 24 k-points, with a search for the band edges over many further k-points): 28 s on 16 vCPUs (AMD EPYC).", "Together these used 14 vCPU-minutes."]}}